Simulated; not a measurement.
{"formula": "MnPdAu2", "space_group": "P4/mmm", "property": "optical response and colour of a metal", "method": {"name": "r²SCAN", "program": "dft", "known_error": "In our tests on 21 metals, its reflectance near 633 nm missed the measured one by 4 percentage points in the median, but by 19 to 28 in copper, TiN and AuAl₂, and in an earlier test by 38 in VN."}, "notes": ["The spectrum is that of independent particles, without local fields or spin–orbit coupling. The free electrons' damping isn't calculated, but taken as 0.1 eV. The transitions between bands are smeared by 0.1 eV, and their lifetimes, which would smooth peaks and dips, are left out.", "A reflectance is a flat surface's at normal incidence, and the colour is that of its mirror reflection in daylight. They and ε are means over polarisations. The film is free-standing and has that mean ε, and the sunlight is AM1.5G. The sphere is far smaller than the wavelength, and a value for a range is a mean over photon energy. The dip is the lowest clear local minimum from 390 to 750 nm, and its place is only rough.", "r²SCAN puts the filled d bands of Au too high, so any transitions from them begin too low, in a true metal by some tenths of an eV. These are the figures of the magnetic order that is given, and can change much with that order. The plasma energy and colour can be far off if the moments are false.", "The lowest plasmon is taken as the first energy at which ε₁ rises through zero with an ε₂ under 2, or under 5 if that zero is sharp.", "The remaining notes are on the crystal's structure and ground state.", "r²SCAN can give a metal moments that are too large, or that the real one lacks, and can choose the wrong order."], "structure": {"cell": {"a": 4.029, "c": 3.987}, "sites": [["Mn", "1a", 0, 0, 0], ["Pd", "1c", 0.5, 0.5, 0], ["Au", "2e", 0, 0.5, 0.5]], "relaxed_in": "r²SCAN", "starting_structure": "a calculated one from the Open Quantum Materials Database"}, "values": {"unscreened_plasma_energy_of_free_electrons_eV": 4.93, "least_unscreened_plasma_energy_over_polarisations_eV": 3.29, "polarisation_of_plasmon_and_onset": "across c", "lowest_plasmon_eV": null, "interband_onset_eV": null, "reflectance_percent": {"450 nm": 59, "550 nm": 58, "633 nm": 62, "650 nm": 63}, "permittivity_at_633_nm": {"ε1": -7.3, "ε2": 21}, "dip_in_reflectance": {"wavelength_nm": 510, "reflectance_percent": 56}, "interband_ε2": {"0.5 eV": 36, "0.75 eV": 36, "1 eV": 42, "1.25 eV": 35, "1.5 eV": 31, "2 eV": 21, "3 eV": 13, "5 eV": 4.9}, "plasmonic_quality_−ε1/ε2_at_633_nm": 0.34, "colour_CIELAB": {"L*": 81, "a*": 4, "b*": 0, "C*": 4}, "sunlight_absorbed_by_an_opaque_piece_percent": 36, "daylight_through_a_10_nm_film_percent": 23, "width_of_hyperbolic_range_eV": 0.19, "absorption_of_a_small_sphere_in_water_um2_per_um3": {"400 to 700 nm": 15, "700 to 1350 nm": 4.4}, "mean_interband_ε2_from_800_to_2500_nm": 36}, "ground_state": {"method": "r²SCAN", "program": "dft", "energy_above_hull_meV_per_atom": 0, "magnetic_order": "antiferromagnetic"}, "notes_on_the_results": {"notes": ["The free electrons' plasma energy is 4.93 eV (5.6 across c and 3.3 along c). The plasmon is given for light polarised across c, where the crystal conducts best. That polarisation's ε₁ first rises through zero at 7.35 eV, but with an ε₂ of 3.4 that is too damped to count as a plasmon. With such a loss a zero counts only if its width is under a fifth of its energy, and this one's width is more than that energy. That polarisation has no plasmon up to 24 eV.", "Up to 8 eV, the mean ε₂ of the transitions between bands has a local peak of 44 at 1.0 eV. For light polarised across c, the ε₂ of the transitions between bands is already over 1 at 0.3 eV, the lowest energy that is looked at, so no onset is given.", "At 633 nm, depending on the polarisation, it reflects 60% across c and 65% along c, a contrast of 5 points.", "The absorption of a small sphere of it in water has no strong, clear peak between 0.5 and 5 eV, but rises to 101 μm² per μm³ by 5 eV. The sphere's plasmon needs ε₁ near −3.5 and a small ε₂.", "From 0.54 eV to 0.73 eV the crystal is hyperbolic: ε₁ is negative for one polarisation and positive for another, and in both larger in size than ε₂. The loss matters least at 0.59 eV, where ε is −79 + 53i across c and 30 + 20i along c. Its lower end is set by the positive ε₁, and just beyond it ε is 19 + 20i along c. Its upper end is set by the negative ε₁, and just beyond it ε is −42 + 43i across c."]}, "run_times": {"this_property": ["r²SCAN single point with independent-particle optics (8 atoms, 648 k-points, 324-point k-mesh for the optics, 135 bands, k·p interpolation between the k-points, spin-polarised): 2.4 min on 4 vCPUs (AMD EPYC)."]}}